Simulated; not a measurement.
{"formula": "NaFeO2", "space_group": "Pna2_1", "property": "an error bar on a formation energy", "method": {"name": "BEEF-vdW's ensemble, starting from the crystal as relaxed in r²SCAN+U (U = 2.5 eV on Fe)", "program": "VASP 6.6.1", "settings": {"compare": "elements"}, "run_in": "BEEF-vdW", "as_run": ["Energies in BEEF-vdW, by VASP. Each spread is one standard deviation over its ensemble of functionals, with the structures and densities held.", "The crystal was relaxed again in BEEF-vdW, from its ground state's magnetic order, and its volume grew by 3.1%."], "by_quantity": ["formation energy: BEEF-vdW, with its ensemble's spread"], "in_general": "The crystal, its elements and competing phases are relaxed in BEEF-vdW, which has an ensemble of variants (Wellendorff et al., 2012). All variants are GGAs with the same dispersion, so their spread misses shared errors. Of our 124 nonmagnetic compounds, 65% had a measured enthalpy within one spread. BEEF-vdW's formation enthalpies averaged 0.18 eV per atom too shallow for insulators, 0.12 for carbides, nitrides and borides, and about right for intermetallics. VASP gives the energies, their parts, forces and stresses, and ASE makes the ensemble's members from the parts. Our own scripts step the structures to their minima, take differences between phases, and work out the members' spread and shares."}, "notes": ["Energies in BEEF-vdW, by VASP. Each spread is one standard deviation over its ensemble of functionals, with the structures and densities held.", "It wasn't set against any competing phase.", "BEEF-vdW is run without the Hubbard U that the ground state had on Fe, so a partly filled shell's gap may shrink or close.", "All the ensemble's functionals are GGAs, so its spread leaves out what a U or exact exchange would do to d or f electrons with moments. Our 124 test compounds had no moments."], "values": {"formation_energy_in_BEEF-vdW_in_eV_per_atom": -1.593, "spread_of_the_formation_energy_over_BEEF-vdW's_ensemble_in_eV_per_atom": 0.231}, "structure": {"cell": {"a": 5.693, "b": 7.106, "c": 5.373}, "sites": [["Na", "4a", 0.0765, 0.1223, 0], ["Fe", "4a", 0.0691, 0.6268, 0.0135], ["O", "4a", 0.0452, 0.5897, 0.3575], ["O", "4a", 0.1129, 0.1611, 0.4316]], "relaxed_in": "r²SCAN+U (U = 2.5 eV on Fe)", "starting_structure": "a measured one from the Crystallography Open Database"}, "notes_on_the_results": {"notes": ["The crystal was relaxed again in BEEF-vdW, from its ground state's magnetic order, and its volume grew by 3.1%.", "Formation energy: −1.593 eV per atom, with a spread of 0.231, from bcc Na (space group Im-3m), ferromagnetic bcc Fe (space group Im-3m) and O₂ molecules."], "on_the_method": {"uncertainty_of_the_calculation": {"formation energy": "0.23 eV per atom"}}}, "run_times": {"this_calculation": ["VASP, BEEF-vdW single point, 2 runs (16 atoms, spin-polarised): 45 s (24 k-points, light settings) and 2.8 min (96 k-points) on 32 vCPUs (AMD EPYC).", "The learned potential PET-OMat, finite-difference Hessian to precondition DFT's relaxation (16 atoms): 12 s on 4 vCPUs (AMD EPYC).", "VASP, BEEF-vdW relaxation (16 atoms, 24 k-points, spin-polarised, 3 steps): 3.9 min on 32 vCPUs (AMD EPYC).", "VASP, BEEF-vdW single point with its error ensemble (16 atoms, 96 k-points, spin-polarised): 3.1 min on 32 vCPUs (AMD EPYC).", "VASP, BEEF-vdW single point with its error ensemble, 3 runs: from 9 s (1 atom, 15×15×15 k-mesh) to 4.4 min (2 atoms, 1 k-point, spin-polarised) on 16 vCPUs, summing to 5.1 min.", "Together these used 7.0 vCPU-hours."]}}